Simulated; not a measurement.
{"material": "amorphous In₄₀Zn₃₇Zr₂₃ oxide", "nominal_atomic_percent": {"In": 16.46, "O": 58.85, "Zn": 15.23, "Zr": 9.47}, "how_its_cells_were_made": "The learned potential PET-MAD-S 1.6 cooled 6 melts of about 98 atoms (starting temperature 3800 to 4200 K) at 84 to 250 K/ps, with its pressure corrected to DFT's, to 45% of their starting temperature, and then to 300 K in a few ps. VASP, in r²SCAN+rVV10 without spin, then relaxed each glass's atoms and volume at 0 K. Springs kept the hot anions from pairing. So fast a quench leaves more disorder than a real glass has, and the composition may really crystallise or unmix.", "cell": "Number 3 of 6. One cell's values scatter about the glass's.", "atoms_in_the_cell": {"In": 16, "O": 57, "Zn": 15, "Zr": 9}, "structure": {"method": "A learned potential's quench, last relaxed in r²SCAN+rVV10 by our DFT code.", "cubic_cell_side_angstrom": 10.772, "positions_angstrom": {"In": [[3.04, 2.09, 9.9], [9.0, 2.3, 0.08], [0.22, 1.83, 8.25], [9.84, 8.08, 3.17], [8.98, 5.67, 1.19], [5.89, 0.71, 10.65], [3.51, 7.15, 8.47], [1.46, 1.75, 4.94], [9.24, 9.78, 10.36], [3.41, 3.54, 3.06], [3.16, 3.87, 6.75], [6.65, 9.46, 5.08], [6.09, 7.56, 10.46], [4.35, 0.19, 2.79], [9.99, 7.5, 7.28], [9.95, 10.34, 5.68]], "O": [[6.83, 4.58, 1.86], [1.09, 3.09, 9.87], [4.8, 5.97, 10.2], [9.76, 1.37, 6.62], [0.47, 9.48, 0.54], [8.16, 6.51, 7.3], [3.91, 9.05, 3.71], [10.07, 1.02, 1.4], [2.63, 8.38, 6.78], [3.54, 2.68, 5.07], [1.24, 3.08, 6.61], [10.32, 8.48, 9.05], [9.73, 3.77, 8.14], [4.99, 9.95, 1.04], [5.02, 2.64, 10.41], [9.39, 4.21, 4.83], [0.58, 5.87, 7.07], [2.44, 8.6, 9.56], [5.13, 10.44, 6.25], [4.07, 2.49, 7.9], [8.65, 9.6, 4.19], [10.59, 6.96, 1.52], [2.82, 3.88, 1.06], [9.43, 0.87, 9.4], [8.56, 9.38, 1.59], [8.37, 6.6, 3.04], [10.44, 0.81, 3.87], [7.64, 3.58, 10.03], [3.88, 5.8, 6.8], [8.07, 2.25, 3.58], [7.64, 6.25, 10.48], [10.66, 8.33, 5.52], [2.64, 0.67, 0.92], [6.46, 4.88, 5.12], [7.44, 1.29, 1.14], [1.35, 10.68, 6.07], [7.84, 9.85, 6.86], [6.72, 2.26, 6.44], [0.83, 9.19, 3.21], [4.86, 2.16, 2.63], [2.26, 7.11, 4.27], [2.57, 7.25, 1.16], [10.11, 5.89, 9.91], [4.47, 10.5, 9.21], [7.08, 9.33, 9.93], [4.37, 5.42, 3.22], [6.7, 0.99, 8.74], [6.2, 7.45, 4.97], [6.44, 4.74, 8.04], [2.44, 0.33, 3.67], [1.28, 3.03, 3.21], [5.53, 7.79, 8.11], [1.85, 0.72, 8.81], [5.71, 7.43, 1.99], [6.44, 10.56, 3.33], [9.86, 3.78, 1.43], [2.03, 6.04, 9.49]], "Zn": [[5.97, 2.85, 8.39], [2.01, 6.59, 6.05], [8.08, 1.15, 7.44], [5.94, 4.39, 0.06], [0.97, 3.54, 1.11], [4.93, 1.6, 6.08], [2.21, 9.91, 7.92], [6.63, 2.73, 2.37], [10.44, 4.27, 6.32], [0.65, 4.78, 8.94], [3.26, 9.89, 10.66], [10.0, 3.15, 3.38], [3.13, 5.55, 0.27], [6.64, 9.14, 1.94], [7.74, 3.32, 5.27]], "Zr": [[8.36, 5.1, 8.88], [6.17, 6.17, 6.66], [0.98, 0.07, 2.0], [3.62, 7.26, 2.79], [2.14, 9.2, 4.81], [0.78, 7.54, 10.57], [8.57, 0.46, 2.83], [6.49, 5.95, 3.39], [5.99, 9.9, 8.06]]}}, "density": {"method": "The volume that VASP's r²SCAN+rVV10 gave after the learned potential's quench.", "known_error": "It was 4% from the measured density (root mean square) in 45 oxide glasses and dense films.", "g_per_cm3": 6.05}, "thermal_conductivity": {"method": "Calculated by the harmonic theory of Allen and Feldman, in r²SCAN+rVV10 without spin, by our plane-wave PAW DFT code. That relaxed the cell's atoms again at its volume, to 0.003 eV/Å, and found its force constants by perturbation theory, at 500 eV and Γ. They were interpolated to 4×4×4 wavevectors, with the long-ranged forces of the Born charges. A mode's diffusivity sums its couplings to the others by the heat flux, and we gave that sum's delta function a Gaussian's standard deviation of 1 meV, which is four spacings of the lower half of the modes. The modes have Bose–Einstein statistics, and the structure is frozen at every temperature. Anharmonicity, the long free paths of sound waves, any electrons' heat and a film's interfaces are left out.", "known_error": "It usually reads low, and it failed its check on films. For about 55 bulk oxide glasses at room temperature, it gave a median 0.8 of the measured value, and 0.65 to 1.1 for eight in ten. About a quarter of those were measured as diffusivities, which we multiplied by our own heat capacities. For 19 oxide and nitride films the median was 0.8 too, but that range was 0.5 to 1.6, and it predicted the changes between one laboratory's films no better than assuming none. In–Zn and In–Ga–Zn oxides read 0.45 to 0.75, and no oxide of Hf or Zr could be checked. Other temperatures are nearly unchecked, and the cold values can be much lower still, as Si₃N₄'s was at 100 K.", "at_300_k_w_per_m_k": 0.817, "along_x_y_and_z_at_300_k_w_per_m_k": [0.797, 0.784, 0.87], "by_temperature_w_per_m_k": {"100 K": 0.455, "150 K": 0.601, "200 K": 0.701, "250 K": 0.77, "300 K": 0.817, "400 K": 0.874, "500 K": 0.904, "600 K": 0.922}}, "dielectric_response": {"method": "Perturbation theory in r²SCAN+rVV10 by our DFT code, on a shifted 2×2×2 mesh, with the ions' part from the harmonic modes at Γ. One soft mode can dominate that part in a cell.", "known_error": "These weren't themselves checked against measurements. In 356 oxide cells both constants were a median 2% above those of a method in VASP, whose static constant erred by about 25% against measured oxides. That one was 1.6 to 1.8 times too high for five of nine films with much La or Zr, and only 0.4 to 0.6 of the four highest measured constants, those of Nb₂O₅, SrTa₂O₆, LaLuO₃ and a bismuth borate.", "electronic_dielectric_constant": 4.41, "static_dielectric_constant": 20.2, "mean_born_charges_e": {"In": 3.29, "O": -2.27, "Zn": 2.13, "Zr": 4.95}}, "notes_on_the_results": {"remarks": ["1 of the 6 melts showed Bragg peaks at first, and ended amorphous only when cooled again, faster."]}, "run_times": ["r²SCAN+rVV10 relaxation, perturbation theory with a field and Allen–Feldman sums in our DFT code (97 atoms): 594 s on 16 vCPUs (AMD EPYC)."]}